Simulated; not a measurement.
{"formula": "HfPd2Au2", "space_group": "C2/m", "property": "electric field gradients and quadrupole couplings", "method": {"name": "r²SCAN", "program": "our DFT code", "known_error": "These runs use's own PAW data, which differ from the ground state's."}, "notes": ["The gradients are for atoms at rest. Vzz is the tensor's principal value of largest size. A coupling is the size of eQVzz/h, for the isotope's tabulated quadrupole moment Q (Stone, IAEA, INDC(NDS)-0833, 2021). A site's number counts its element's sites in the structure's order.", "Spin–orbit coupling is left out, which can move the gradients at and beside Hf and Au. In our tests it moved some heavy elements' by next to nothing, and Bi's in Bi₂Se₃ by over half."], "caution": "Some of these results are doubtful; see the notes after them.", "values": {"sites": {"Hf": {"Vzz_1e21_V_per_m2": -4.27, "asymmetry": 0.54, "isotope": "177Hf", "quadrupole_coupling_size_MHz": 348, "highest_NQR_line_MHz": 72.4}, "Pd1": {"Vzz_1e21_V_per_m2": -5.28, "asymmetry": 0.55, "isotope": "105Pd", "quadrupole_coupling_size_MHz": 84.2, "highest_NQR_line_MHz": 24.0}, "Pd2": {"Vzz_1e21_V_per_m2": -4.66, "asymmetry": 0.63, "isotope": "105Pd", "quadrupole_coupling_size_MHz": 74.3, "highest_NQR_line_MHz": 20.9}, "Au1": {"Vzz_1e21_V_per_m2": 6.67, "asymmetry": 0.87, "Vzz_axis": "at 85° to its shortest bond (to Pd)", "isotope": "197Au", "quadrupole_coupling_size_MHz": 88.2, "highest_NQR_line_MHz": 49.4}, "Au2": {"Vzz_1e21_V_per_m2": 7.43, "asymmetry": 0.88, "Vzz_axis": "at 47° to its shortest bond (to Pd)", "isotope": "197Au", "quadrupole_coupling_size_MHz": 98.2, "highest_NQR_line_MHz": 55.1}}}, "structure": {"cell": {"a": 9.217, "b": 3.95, "c": 9.196, "beta": 90.39}, "sites": [["Hf", "4i", 0.2455, 0, 0.244], ["Pd", "4i", 0.3483, 0, 0.9475], ["Pd", "4i", 0.4491, 0, 0.6532], ["Au", "4i", 0.0517, 0, 0.8513], ["Au", "4i", 0.1495, 0, 0.5488]], "relaxed_in": "r²SCAN", "starting_structure": "a calculated one from the Alexandria database"}, "ground_state": {"method": "r²SCAN", "program": "our DFT code", "energy_above_hull_meV_per_atom": 5, "magnetic_order": "none"}, "notes_on_the_results": {"notes": ["By Löwdin's projections in our DFT code, Au1's d orbitals hold 9.61 electrons, and dxy + dx²−y² − (dxz + dyz)/2 − dz² is +0.03, with z along the axis of Vzz; Au2's d orbitals hold 9.64 electrons, and dxy + dx²−y² − (dxz + dyz)/2 − dz² is +0.04, with z along the axis of Vzz. These counts move charge from anions to cations, so they compare only between sites with like neighbours, and to about 0.03 electron. A positive imbalance makes Vzz more positive, but uneven p orbitals, which aren't counted, often outweigh it.", "The gradient at Pd1 and Pd2 is what is left of large parts that cancel. In our repeats of gradients over 0.3 × 10²¹ V/m² that passed our other checks, our DFT code's and VASP's sizes differed by over a quarter at 3 of 36 sites of Pd.", "The gradient at Au1 and Au2 is less sure than the known error says. Those of linear gold(I) were 11 to 38% too small, and those of square-planar gold(III) up to 1.9 mm/s off, most of all where the measured one is near zero.", "At Hf, Pd1 and Pd2, a coarser mesh of k-points may change the gradient by up to a quarter, or by 0.04 × 10²¹ V/m² where it is small.", "Where the asymmetry is near 1, Vzz's sign and axis say little."]}, "run_times": {"this_property": ["Our DFT code, r²SCAN single point with electric field gradients (10 atoms, 2,430 k-points): 2.3 min on 16 vCPUs (Intel Xeon).", "Our DFT code, r²SCAN single point with electric field gradients on a coarser k-mesh as a check (10 atoms, 1,176 k-points): 2.0 min on 16 vCPUs (Intel Xeon).", "Our DFT code, r²SCAN single point (10 atoms, 648 k-points): 28 s on 16 vCPUs (AMD EPYC).", "Together these used 76 vCPU-minutes."]}}